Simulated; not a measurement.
{"formula": "In2Ta3Se6", "space_group": "P-6m2", "property": "electric field gradients and quadrupole couplings", "method": {"name": "r²SCAN+rVV10", "program": "dft", "known_error": "In our tests on 74 crystals, 83 quadrupole couplings of various elements lay typically 10% from the measured ones, and within 25% four times in five, though small ones can be far off."}, "notes": ["The gradients are for atoms at rest. Vzz is the tensor's principal value of largest size. A coupling is the size of eQVzz/h, for the isotope's tabulated quadrupole moment Q (Stone, IAEA, INDC(NDS)-0833, 2021). A site's number counts its element's sites in the structure's order.", "Spin–orbit coupling is left out, which can move the gradients at and beside In and Ta. In our tests it moved some heavy elements' by next to nothing, and Bi's in Bi₂Se₃ by over half."], "caution": "The crystal's structure or ground state is in some doubt; see the notes after the results.", "structure": {"cell": {"a": 3.461, "c": 23.899}, "sites": [["In", "2g", 0, 0, 0.1802], ["Ta", "1a", 0, 0, 0], ["Ta", "2g", 0, 0, 0.3553], ["Se", "2h", "1/3", "2/3", 0.0695], ["Se", "2h", "1/3", "2/3", 0.2853], ["Se", "2h", "1/3", "2/3", 0.4239]], "relaxed_in": "r²SCAN+rVV10", "starting_structure": "a calculated one from the Materials Project"}, "values": {"sites": {"In": {"Vzz_1e21_V_per_m2": 5.94, "asymmetry": 0.0, "Vzz_axis": "along c", "isotope": "115In", "quadrupole_coupling_size_MHz": 111, "highest_NQR_line_MHz": 18.5}, "Ta1": {"Vzz_1e21_V_per_m2": -9.51, "asymmetry": 0.0, "isotope": "181Ta", "quadrupole_coupling_size_MHz": 729, "highest_NQR_line_MHz": 156}, "Ta2": {"Vzz_1e21_V_per_m2": -9.61, "asymmetry": 0.0, "isotope": "181Ta", "quadrupole_coupling_size_MHz": 737, "highest_NQR_line_MHz": 158}, "Se1": {"Vzz_1e21_V_per_m2": 1.37, "asymmetry": 0.0}, "Se2": {"Vzz_1e21_V_per_m2": 3.14, "asymmetry": 0.0}, "Se3": {"Vzz_1e21_V_per_m2": -5.29, "asymmetry": 0.0}}}, "ground_state": {"method": "r²SCAN+rVV10", "program": "dft", "energy_above_hull_meV_per_atom": 17, "magnetic_order": "none"}, "notes_on_the_results": {"notes": ["By Löwdin's projections, In's p orbital along the axis of Vzz holds 0.36 electrons, and the two across it 0.47 each on average. These counts move charge from anions to cations, so they compare only between sites with like neighbours, and to about 0.03 electron. In our tests an imbalance of under 0.2 electron followed the gradient poorly.", "At Ta1, Ta2, Se1, Se2 and Se3, a coarser mesh of k-points may change the gradient by up to a quarter, or by 0.04 × 10²¹ V/m² where it is small.", "The remaining notes are on the crystal's structure and ground state.", "The crystal's relaxation moved far from the starting structure.", "Another structure of this formula, one built by analogy with a form of In₂Ta₃S₆, in space group R32, lies 14 meV per atom below the crystal."]}, "run_times": {"this_property": ["r²SCAN+rVV10 single point with electric field gradients, 2 runs (11 atoms): 11 s (972 k-points) and 17 s (588 k-points) on 16 vCPUs.", "r²SCAN+rVV10 single point (11 atoms, 588 k-points): 14 s on 16 vCPUs (AMD EPYC).", "Together these used 11 vCPU-minutes."]}}